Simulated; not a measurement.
{"formula": "FeP4O11", "space_group": "P-1", "property": "surface energy and band edges", "of": {"face": "(0 1 -1)", "terminations": ["half a plane of O, with O at 0.83 Å beneath it as cut", "half a plane of O, with O at 0.83 Å beneath it as cut"]}, "method": {"name": "r²SCAN+U (U = 2.5 eV on Fe) on a slab", "program": "dft"}, "notes": ["The cut leaves half of one plane on each side, and a face that ends in a whole plane can have very different values.", "The cut breaks 3.9 Fe–O (2.02 to 2.28 Å) and 1.9 P–O (1.63 Å) bonds per nm², for the two new faces together.", "The slab's two sides end in the same planes, but their atoms may lie differently, so its energy and stress are their means, and any pair of numbers has one for each.", "In the slab, the orbitals that have a U started from the crystal's own filling. The free atoms were slightly shaken. The outer ions' other fillings weren't searched, and one may lie lower.", "The slab is bare and stoichiometric. A learned potential (PET-OMat) chose its cut and starting positions, from which r²SCAN+U relaxed it.", "The remaining notes are on the crystal's structure and ground state.", "In our tests on oxides, the gap in r²SCAN with a U missed measured ones by 0.5 eV on average, and was about as often too wide as too narrow.", "r²SCAN+U can choose the wrong magnetic order, or give one to a crystal that really has none."], "caution": "The crystal's structure or ground state is in some doubt; see the notes after the results.", "values": {"mean_surface_energy_J_per_m2": null, "ionisation_energy_eV": null, "electron_affinity_eV": null}, "structure": {"cell": {"a": 9.208, "b": 9.269, "c": 10.697, "alpha": 108.88, "beta": 107.73, "gamma": 91.01}, "sites": [["Fe", "2i", 0.2272, 0.2689, 0.0017], ["Fe", "2i", 0.2561, 0.7814, 0.5197], ["P", "2i", 0.09, 0.4466, 0.2527], ["P", "2i", 0.098, 0.2272, 0.4099], ["P", "2i", 0.0976, 0.904, 0.2595], ["P", "2i", 0.2369, 0.5759, 0.8855], ["P", "2i", 0.2641, 0.9126, 0.0569], ["P", "2i", 0.4148, 0.1122, 0.7866], ["P", "2i", 0.4313, 0.25, 0.5727], ["P", "2i", 0.4404, 0.5874, 0.7238], ["O", "2i", 0.0304, 0.7621, 0.5367], ["O", "2i", 0.0543, 0.1888, 0.8026], ["O", "2i", 0.0807, 0.3336, 0.1146], ["O", "2i", 0.0853, 0.0851, 0.2765], ["O", "2i", 0.0873, 0.5315, 0.7535], ["O", "2i", 0.1396, 0.3661, 0.3707], ["O", "2i", 0.1818, 0.8566, 0.1426], ["O", "2i", 0.1864, 0.5963, 0.3162], ["O", "2i", 0.1985, 0.0301, 0.0016], ["O", "2i", 0.2078, 0.9095, 0.3948], ["O", "2i", 0.2376, 0.512, 0.9936], ["O", "2i", 0.2497, 0.2282, 0.5309], ["O", "2i", 0.2642, 0.7587, 0.9358], ["O", "2i", 0.2933, 0.9855, 0.6917], ["O", "2i", 0.3149, 0.64, 0.6314], ["O", "2i", 0.3669, 0.5258, 0.8207], ["O", "2i", 0.3907, 0.2357, 0.9045], ["O", "2i", 0.412, 0.3155, 0.1913], ["O", "2i", 0.4358, 0.9638, 0.1511], ["O", "2i", 0.4789, 0.4272, 0.6311], ["O", "2i", 0.4846, 0.1964, 0.7014], ["O", "2i", 0.4941, 0.1761, 0.461]], "relaxed_in": "r²SCAN+U (U = 2.5 eV on Fe)", "starting_structure": "a measured one from the Crystallography Open Database", "slab": {"atoms": 128, "thickness_A": 15.9, "surface_cell": {"a": 9.21, "b": 11.67, "gamma": 73.0}}}, "ground_state": {"method": "r²SCAN+U", "program": "dft", "energy_above_hull_meV_per_atom": 0, "magnetic_order": "ferrimagnetic", "kind_of_order_is_decided_in_this_method": false}, "notes_on_the_results": {"notes": ["The slab, or the cell that it's set against, may not have kept the crystal's state of spins and orbitals, since the slab has under a quarter of that cell's gap. More than 3.5 Å below the face, neighbouring atoms move 0.5 Å against each other as the slab relaxes, so it may no longer be a piece of this crystal. So its figures are unreliable, and none is given as a value.", "The remaining notes are on the crystal's structure and ground state.", "The magnetic order is undecided, since the lowest states are too close to rank with confidence. Its opposed Fe moments are equal, as in an antiferromagnet, and it counts as ferrimagnetic only because no symmetry relates their sites."], "on_the_method": {"known_error": "None applies, since it gives no value."}}, "run_times": {"this_property": ["The learned potential PET-OMat, first guess at the structure, which DFT may not use (64 atoms): 30 s on 4 vCPUs (AMD EPYC).", "The learned potential PET-OMat, screening and relaxations of candidate slabs, 6 runs: from 8 s (at most 96 atoms) to 37 min (at most 200 atoms, 15 faces) on 16 vCPUs (AMD EPYC), summing to 49 min.", "r²SCAN+U relaxation in a fixed cell, 12 runs (spin-polarised): from 2.6 min (64 atoms, 18 k-points, 8 steps) to 46 min (128 atoms, 16 k-points, cell with vacuum, 15 steps) on 16 vCPUs (AMD EPYC), summing to 3.3 h.", "r²SCAN+U relaxation in a fixed cell (128 atoms, 16 k-points, spin-polarised, cell with vacuum, 7 steps): 13 min on 32 vCPUs (AMD EPYC).", "r²SCAN+U single point, 13 runs (spin-polarised): from 30 s (64 atoms, 18 k-points) to 32 min (128 atoms, 36 k-points, cell with vacuum) on 16 vCPUs (AMD EPYC), summing to 1.7 h.", "r²SCAN+U single point with band energies, 4 runs (spin-polarised): from 22 s (64 atoms, 8 k-points, bands at 1 k-point) to 13 min (192 atoms, 6 k-points, bands at 14 k-points, cell with vacuum) on 16 vCPUs (AMD EPYC), summing to 24 min.", "r²SCAN+U relaxation in a fixed cell, with its SCF unconverged, 2 runs (128 atoms, 4 k-points, spin-polarised, cell with vacuum): 21 to 37 min each on 16 vCPUs (AMD EPYC).", "r²SCAN+U relaxation in a fixed cell, with its SCF unconverged (128 atoms, 4 k-points, spin-polarised, cell with vacuum): 9.0 h on 32 vCPUs (AMD EPYC).", "HSE06 single point (64 atoms, 8 k-points, spin-polarised): 2.3 min on 32 vCPUs (AMD EPYC).", "Together these used 411 vCPU-hours.", "These runs were for 6 cuts of its faces together."]}}